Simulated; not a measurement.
{"formula": "Na2CeCuF8", "space_group": "P-1", "property": "effective masses", "method": {"name": "r²SCAN without spin–orbit coupling or phonons, as the bare bands' conductivity masses, averaged over each edge's carriers at 300 K", "program": "The DFT code and BoltzTraP2 26.3.1"}, "notes": ["A carrier's mass is the harmonic mean over directions.", "The distance to the next band is the least at one k-point, among the states within 0.1 eV of the edge.", "A density-of-states mass is that of one band with both spins which would hold as many carriers.", "The moments are held in their order, which a real crystal may have lost at 300 K. Another order, even of nearly the same energy, can halve or double a heavy mass.", "Values are capped at 50 mₑ. A heavier mass is only rough, and the interpolation's noise can make it far too light.", "Coordinates of k are in the reciprocal axes of the conventional cell.", "The remaining notes are on the crystal's structure and ground state.", "r²SCAN can choose the wrong magnetic order, or give one to a crystal that really has none."], "caution": "Some of these results are doubtful; see the notes after them.", "values": {"electron_mass_mₑ": 17, "electron_masses_by_direction_mₑ": {"along a": 5.6, "normal to the ab plane": "over 50", "at 2° from b": "over 50"}, "electron_density_of_states_mass_mₑ": 17, "effective_density_of_conduction_states_at_300_K_per_cm3": 1.7e+21, "conduction_bottom_at": "zone-boundary point k = (0.5, 0, 0)", "distance_to_the_next_conduction_band_of_its_spin_eV": 0.03, "distance_to_the_conduction_bottom_of_the_other_spin_eV": 0.03, "hole_mass_mₑ": 6.3, "hole_masses_by_direction_mₑ": {"along a": 2.1, "at 3° from b": "over 50", "normal to the ab plane": "over 50"}, "hole_density_of_states_mass_mₑ": 8.2, "effective_density_of_valence_states_at_300_K_per_cm3": 5.9e+20, "valence_top_at": "zone-boundary point k = (0, 0.5, 0.5)", "distance_to_the_next_valence_band_of_its_spin_eV": 0.33, "distance_to_the_valence_top_of_the_other_spin_eV": 0.14}, "structure": {"cell": {"a": 3.88, "b": 5.261, "c": 7.889, "alpha": 86.22, "beta": 89.83, "gamma": 87.81}, "sites": [["Na", "2i", 0.491, 0.4623, 0.2841], ["Ce", "1a", 0, 0, 0], ["Cu", "1b", 0, 0, 0.5], ["F", "2i", 0.0187, 0.3307, 0.8262], ["F", "2i", 0.0256, 0.1462, 0.2714], ["F", "2i", 0.3646, 0.766, 0.4683], ["F", "2i", 0.4956, 0.7785, 0.9507]], "relaxed_in": "r²SCAN", "starting_structure": "a calculated one from the Alexandria database"}, "ground_state": {"method": "r²SCAN", "program": "dft", "energy_above_hull_meV_per_atom": 36, "magnetic_order": "ferromagnetic", "kind_of_order_is_decided_in_this_method": false}, "notes_on_the_results": {"notes": ["Electrons, whose edge lies at the zone-boundary point k = (0.5, 0, 0): 5.61 mₑ along a, 5600 normal to the ab plane and 11000 at 2° from b, with a harmonic mean of 16.8. Their density-of-states mass, that of one band with both spins which would hold as many carriers as all their valleys do, is 16.8 mₑ. At the edge's own wavevector, the next band of its spin lies 0.12 eV higher. Among the states within 0.1 eV of the edge, that vertical distance falls to about 0.03 eV. The other spin's edge lies about 0.03 eV higher.", "Holes, whose edge lies at the zone-boundary point k = (0, 0.5, 0.5): 2.13 mₑ along a, 160 at 3° from b and 690 normal to the ab plane, with a harmonic mean of 6.29. Their density-of-states mass, that of one band with both spins which would hold as many carriers as all their valleys do, is 8.16 mₑ. At the edge's own wavevector, the next band of its spin lies 0.53 eV lower. Among the states within 0.1 eV of the edge, that vertical distance falls to about 0.33 eV. The other spin's edge lies about 0.14 eV lower.", "HSE06 puts the valence top in the other spin, so the holes' masses may differ from these.", "The gap of these bands, 0.84 eV, is well under HSE06's, 3.04, but HSE06 can overstate the gaps of such compounds, so either may be the nearer.", "The conduction band may be cerium's 4f, which r²SCAN misplaces.", "The remaining notes are on the crystal's structure and ground state.", "The magnetic order is undecided, since the lowest states are too close to rank with confidence.", "Without a U, the gap in r²SCAN of a compound with moments on an open d shell can be several times too narrow."], "on_the_method": {"known_error": "We have no test on magnets or on bands as narrow as its electrons' and holes', whose masses depend strongly on the functional, and whose real carriers often hop as small polarons."}}, "run_times": {"this_property": ["r²SCAN single point with band energies, 5 runs (12 atoms, 240 k-points, spin-polarised): from 10 s (bands at 170 k-points) to 63 s (bands at 306 k-points) on 16 vCPUs, summing to 2.9 min.", "BoltzTraP2, band interpolation and Boltzmann transport (12 atoms, 15 bands, 436 irreducible k-points): 9 s on 4 vCPUs (AMD EPYC).", "Together these used 47 vCPU-minutes."]}}